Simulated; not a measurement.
{"formula": "CdS", "space_group": "P6_3mc", "property": "point defect", "of": {"defect": "Cd vacancy", "site": ["Cd", "2b", "1/3", "2/3", 0.8332]}, "method": {"name": "HSE06 supercell at one k-point, with the atoms held where r²SCAN+rVV10 left them after a search in PBEsol, and corrected for its size", "program": "VASP 6.6.1, with our DFT code for the band gap and the permittivities, and pydefect 0.10.1 for the correction", "known_error": "This sort of defect wasn't checked systematically, but donors' levels deeper than 0.1 eV were 0.3 eV from measured ones on average, and anion vacancies' 0.5 eV; it binds localised holes less deeply than our study in r²SCAN, by up to 2 eV in the widest gaps."}, "notes": ["Charges from +2 to −2 were calculated, in a supercell of 84 atoms whose images lie 11.0 Å apart. There, at one mean-value k-point, away from Γ, VASP relaxed 30 defect structures with PBEsol, and then, with r²SCAN+rVV10, the best at each charge that the defect held. A relaxation stops, often at its first step in the second functional, once it is predicted to gain under 4 meV more in the first or 8 meV in the second, and that gain is counted. One that runs out of steps may have up to 50 meV left. The size correction (after Kumagai and Oba) uses a static permittivity of 8.8 to 8.9 by axis. Of three sites it is on the one that is lowest at a charge of −2, by 0.02 and 0.04 eV in PBEsol. Its other charges were started only there, and on another site its levels may differ.", "VASP then ran HSE06 on six of the defect's structures and on the perfect cell, with the atoms held. Those are the states that were stable in r²SCAN or might become so, and the hybrid hasn't tested any other charge. The valence-band top is the perfect cell's highest level, moved by r²SCAN's step from its k-point to the true top, and the gap of 2.2 eV is HSE06's by our DFT code.", "At a charge of 0 or above, the vacancy's holes can bond the anions around it in many ways. So further starting structures brought those anions together, or moved one towards the empty site. The most promising new structures, if any, were also relaxed in r²SCAN+rVV10, and count where it finds them clearly lower. A still lower one isn't ruled out.", "Only the nearest neighbours are listed, so longer bonds may be left out.", "The remaining notes are on the crystal's structure and ground state.", "A crystal with this formula and space group has been made, but this one began from another, predicted structure, and needn't have the same arrangement of atoms.", "The gap in r²SCAN+rVV10 is typically 20 to 30% too narrow, by our tests."], "caution": "Some of these results are doubtful; see the notes after them.", "values": {"host_band_gap_eV": 2.17, "stable_charges": [2, 0, -2], "transition_levels": [{"charges": "+2/0", "above_valence_band_eV": 0.81, "below_conduction_band_eV": 1.36}, {"charges": "0/-2", "above_valence_band_eV": 1.08, "below_conduction_band_eV": 1.09}]}, "structure": {"cell": {"a": 4.139, "c": 20.245}, "sites": [["Cd", "2a", 0, 0, 0], ["Cd", "2b", "1/3", "2/3", 0.1665], ["Cd", "2b", "1/3", "2/3", 0.8332], ["S", "2a", 0, 0, 0.1252], ["S", "2b", "1/3", "2/3", 0.2917], ["S", "2b", "1/3", "2/3", 0.9584]], "relaxed_in": "r²SCAN+rVV10", "starting_structure": "a calculated one from the Alexandria database"}, "ground_state": {"method": "r²SCAN+rVV10", "program": "our DFT code", "energy_above_hull_meV_per_atom": 0, "magnetic_order": "none"}, "notes_on_the_results": {"notes": ["As the Fermi level rises through the gap, the defect's charge goes from +2 to 0, then −2. (+2/0) lies 0.81 eV above the valence-band top and 1.36 eV below the conduction-band bottom. It takes more than one electron at once (negative U), and there the charge +1 lies 0.41 eV higher. (0/−2) lies 1.08 eV above the valence-band top and 1.09 eV below the conduction-band bottom. It takes more than one electron at once (negative U), and there the charge −1 lies 0.16 eV higher.", "Counting from the valence-band top, the study from r²SCAN+rVV10's energies, in the same gap, has (+2/−1) unsettled at 0.64 eV; (−1/−2) at 1.20 eV. That study's energy at a charge of −1 isn't plain r²SCAN's, whose self-interaction tends to spread a carrier. The trapped hole's energy is taken from its orbital, as calculated in the same structure without that carrier.", "At a charge of −2, its 4 nearest S (at first 2.53 Å away) move about 0.25 Å inwards. At a charge of 0, one S atom nearby moves 1.0 Å towards the site, and then has 1 S at 2.10 Å and 1 Cd at 2.56 Å, while one other S atom moves 1.0 Å towards the site. At a charge of +2, one S atom nearby moves 2.4 Å, into the empty site, and then has 2 S at 2.09 Å.", "At a charge of +1, HSE06 leaves a force of 0.9 eV/Å, net of any in the perfect cell, on an atom of a localised state that misses being stable by 0.41 eV, so that state might gain up to some tenths of an eV by relaxing. With self-interaction taken out, the study in r²SCAN traps a hole 1.20 eV from the valence-band top, at a charge of −1. Methods can differ by half an eV or more on such a carrier, even on one structure."]}, "run_times": {"this_property": ["Our DFT code, r²SCAN single point, 2 runs (12 atoms): 14 s (72 k-points) and 17 s (162 k-points) on 4 vCPUs (Intel Xeon).", "Our DFT code, r²SCAN single point with band energies, 2 runs (12 atoms, 72 k-points): 14 s (bands at 3 k-points) and 25 s (bands at 32 k-points) on 4 vCPUs (Intel Xeon).", "Our DFT code, HSE06 single point (12 atoms, 72 k-points): 48 s on 16 vCPUs (AMD EPYC).", "Our DFT code, r²SCAN single point with band energies (12 atoms, 98 k-points, bands at 4 k-points): 17 s on 4 vCPUs (AMD EPYC).", "Our DFT code, r²SCAN DFPT Γ-point phonons, permittivity and Born charges with their ground state (12 atoms, 98 k-points, 200-point k-mesh for the density and further k-points of its own for the field's response): 59 s on 16 vCPUs (AMD EPYC).", "pydefect, finite-size charge corrections, 40 runs: 2 to 7 s each on 4 vCPUs (AMD EPYC), summing to 2.0 min.", "Its runs, timed or not, include those on the perfect crystal, and the semilocal search for the defect's structures."]}}